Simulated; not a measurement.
{"formula": "SrSO4", "space_group": "Pnma", "property": "large polarons", "method": {"name": "r²SCAN, by Fröhlich's model and Feynman's solution of it, from the band masses, the Born charges and the vibrations at Γ", "program": "dft", "known_error": "In our tests on six simple semiconductors and halides, the electrons' coupling lay within 20% of the value that follows from measurements in five (listed by Devreese, arXiv:cond-mat/0004497) and was half of it in CuCl (whose measured phonon we took from memory), and holes, edges of d or f bands and compounds of Pb, Bi or Po weren't tested."}, "notes": ["Masses are in electron masses, at the polar phonons' energy from each band edge, and α is the Fröhlich coupling. The model leaves out short-range forces, which can trap a carrier whatever its α.", "Here k is in the reciprocal vectors of the cell that is given.", "The remaining notes are on the crystal's structure and ground state.", "The gap in r²SCAN is typically 20 to 30% too narrow, by our tests."], "caution": "Some of these results are doubtful; see the notes after them.", "values": {"electron_frohlich_coupling": null, "electron_polaron_binding_meV": null, "electron_polaron_mass_m_e": null, "hole_frohlich_coupling": null, "hole_polaron_binding_meV": null, "hole_polaron_mass_m_e": null, "mean_longitudinal_polar_phonon_meV": null}, "structure": {"cell": {"a": 8.361, "b": 5.353, "c": 6.883}, "sites": [["Sr", "4c", 0.1838, 0.25, 0.1572], ["S", "4c", 0.0629, 0.25, 0.6842], ["O", "4c", 0.1952, 0.25, 0.542], ["O", "4c", 0.4057, 0.25, 0.9095], ["O", "8d", 0.0781, 0.0249, 0.8104]], "relaxed_in": "r²SCAN", "starting_structure": "a measured one from the Crystallography Open Database"}, "ground_state": {"method": "r²SCAN", "program": "dft", "energy_above_hull_meV_per_atom": 0, "magnetic_order": "none"}, "notes_on_the_results": {"notes": ["A vibration at Γ is too near zero to tell whether the crystal would distort. It lies at 11i cm⁻¹, and its kinetic energy is 62% Sr and 38% O.", "ε∞ is 2.68. What follows is for the undistorted crystal, and leaves out any vibration that stays imaginary with the long wave's own field. By the others, 1/ε∞ − 1/ε₀, as a mean over directions, is 0.305. The longitudinal polar modes that screen most lie between 10 and 150 meV. One mean stands for them only roughly. Of all this, only ε∞ counts as a value.", "Electrons, at Γ: the conductivity mass is 0.49, and α uses ⟨√m⟩² = 0.49. Summed over the polar modes, α is 4.70, and with a mean phonon of 34 meV the length √(ħ/2mω) is 15.2 Å. The polaron is bound by 171 meV, and its mass is 1.7. None of these numbers for the electrons counts as a value, since the crystal may distort.", "Holes, at a point near k = (0, 0, 0.3): the conductivity mass is 2.7, and α uses ⟨√m⟩² = 3.2. Summed over the polar modes, α is 11.72, and with a mean phonon of 34 meV the length √(ħ/2mω) is 5.9 Å. The polaron is bound by 601 meV, and its mass is 2400. With the band's anisotropy, the coupling is taken to add to the polaron's mass as α = 15.42 would in a round band. By direction and band, the masses run from about 1.6 to 12 or more, so one mass stands for them only roughly. The polaron's binding and mass are unsure, since so strongly coupled a carrier may well trap itself and hop, which a large polaron's model doesn't describe. None of these numbers for the holes counts as a value, since the crystal may distort, and since in r²SCAN another valley at the zone-boundary point k = (0.5, 0, 0.5), or a flat stretch of the band, lies within 0.05 eV of their edge, and the model leaves that out."]}, "run_times": {"this_property": ["r²SCAN DFPT Γ-point phonons, permittivity and Born charges with their ground state (24 atoms, 36 k-points, further k-points of its own for the field's response): 47 s on 16 vCPUs (AMD EPYC).", "r²SCAN single point with band energies, 2 runs (24 atoms, 36 k-points): 12 s (bands at 56 k-points) and 17 s (bands at 105 k-points) on 16 vCPUs (AMD EPYC).", "r²SCAN single point with band energies, 3 runs (24 atoms, 36 k-points): from 11 s (bands at 11 k-points) to 15 s (bands at 15 k-points) on 4 vCPUs (AMD EPYC), summing to 39 s.", "Together these used 23 vCPU-minutes."]}}